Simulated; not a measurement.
{"formula": "C9H12O5", "space_group": "P2_1", "property": "refractive index and optical absorption", "method": {"name": "r²SCAN+rVV10 by independent particles, moved to HSE06's gap, without excitons, local fields, phonons or spin–orbit coupling", "program": "dft", "known_error": "In our tests on three crystals of molecules or rare-gas atoms the refractive index was 6 to 9% too high, partly because their relaxed cells are denser than the measured ones."}, "notes": ["The onsets rest on HSE06's gap, which is too narrow in such crystals, and leave out excitons, which lower a real edge and so take back much of that error, or reverse it. In our two tests, that gap lay 0.3 and 0.4 eV above the measured edge of absorption.", "Coordinates of k are in the reciprocal axes of the conventional cell.", "The remaining notes are on the crystal's structure and ground state.", "In a crystal of molecules, the gap in r²SCAN+rVV10 was typically 35 to 45% narrower than by G₀W₀ in our tests."], "values": {"refractive_index_at_long_wavelengths": 1.58, "electronic_permittivity": 2.5, "refractive_index_at_589_nm": 1.59, "refractive_index_at_589_nm_by_polarisation": {"at 3° from a": 1.57, "along b": 1.59, "nearly perpendicular to the ab plane": 1.62}, "birefringence_at_long_wavelengths": 0.05, "birefringence_at_589_nm": 0.052, "abbe_number": 69, "onset_of_direct_absorption_at_1_per_μm_eV": 6.63, "onset_above_band_gap_eV": 0.31, "onset_of_direct_absorption_at_10_per_μm_eV": 7.84, "direct_absorption_at_589_nm_per_μm": 0, "efficiency_of_an_ideal_solar_cell_0.5_μm_thick_by_direct_absorption_percent": 0.0}, "structure": {"cell": {"a": 9.828, "b": 4.425, "c": 10.643, "beta": 108.88}, "sites": [["C", "2a", 0.0169, 0, 0.1557], ["C", "2a", 0.1227, 0.1022, 0.2857], ["C", "2a", 0.1685, 0.8475, 0.4916], ["C", "2a", 0.1991, 0.9893, 0.6272], ["C", "2a", 0.2201, 0.6263, 0.978], ["C", "2a", 0.2698, 0.9492, 0.3174], ["C", "2a", 0.3106, 0.8725, 0.4633], ["C", "2a", 0.327, 0.1886, 0.6411], ["C", "2a", 0.3499, 0.8091, 0.985], ["H", "2a", 0.0102, 0.261, 0.8409], ["H", "2a", 0.06, 0.0395, 0.0747], ["H", "2a", 0.1101, 0.1214, 0.6384], ["H", "2a", 0.1324, 0.3485, 0.2831], ["H", "2a", 0.1286, 0.6153, 0.4864], ["H", "2a", 0.2284, 0.8184, 0.7052], ["H", "2a", 0.2624, 0.7405, 0.2606], ["H", "2a", 0.32, 1.0337, 0.9435], ["H", "2a", 0.3495, 0.0923, 0.2953], ["H", "2a", 0.38, 0.6758, 0.4923], ["H", "2a", 0.4058, 0.695, 0.9247], ["H", "2a", 0.4209, 0.8229, 0.0872], ["O", "2a", 0.0684, 0.0299, 0.3927], ["O", "2a", 0.1112, 0.68, 0.8658], ["O", "2a", 0.2116, 0.4446, 0.0607], ["O", "2a", 0.3773, 0.3841, 0.7222], ["O", "2a", 0.385, 0.125, 0.5451]], "relaxed_in": "r²SCAN+rVV10", "starting_structure": "a measured one from the Crystallography Open Database"}, "ground_state": {"method": "r²SCAN+rVV10", "program": "dft", "energy_above_hull_meV_per_atom": 193, "magnetic_order": "none"}, "notes_on_the_results": {"notes": ["Every transition is moved up by 1.34 eV, which makes the least direct gap 6.61 eV, as in HSE06. The band gap in HSE06 is 6.33 eV, and without phonons nothing is absorbed between the two.", "The transition across r²SCAN+rVV10's least direct gap, at the zone-boundary point k = (0.5, 0, −0.5), is weak: its Kane energy 2|p|²/m is 0.03 eV, as a mean over polarisations. The first transition at that point whose mean Kane energy is 1 eV or more lies 1.41 eV higher.", "The polarisations' onsets lie close together: their spread, from where one reaches 1 per μm to where all do, is 0.03 eV.", "Up to 14 eV, the mean ε₂, smoothed by 0.1 eV, has peaks of 0.23 at 7.3 eV, 2.1 at 8.1 eV and 1.8 at 9.9 eV.", "The remaining notes are on the crystal's structure and ground state.", "Its volume ends 8% smaller than in the measured structure from which it began. The calculation leaves out thermal and zero-point expansion."]}, "run_times": {"this_property": ["HSE06 single point with band energies (52 atoms, 18 k-points, bands at 7 k-points): 28 s on 16 vCPUs (Intel Xeon).", "r²SCAN+rVV10 single point with independent-particle optics (52 atoms, 40 k-points, 20-point k-mesh for the optics, 193 bands, k·p interpolation between the k-points): 18 s on 16 vCPUs (AMD EPYC).", "r²SCAN+rVV10 single point with independent-particle optics (52 atoms, 40 k-points, 1 k-point for the optics, 80 empty bands): 27 s on 16 vCPUs (Intel Xeon).", "Together these used 19 vCPU-minutes."]}}